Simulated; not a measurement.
{"formula": "BiSn4Se7", "space_group": "Cm", "property": "electric field gradients and quadrupole couplings", "method": {"name": "r²SCAN+rVV10", "program": "dft", "known_error": "In our tests on 74 crystals, 83 quadrupole couplings of various elements lay typically 10% from the measured ones, and within 25% four times in five, though small ones can be far off."}, "notes": ["The gradients are for atoms at rest. Vzz is the tensor's principal value of largest size. A coupling is the size of eQVzz/h, for the isotope's tabulated quadrupole moment Q (Stone, IAEA, INDC(NDS)-0833, 2021, and for Bi arXiv:2503.19488). A site's number counts its element's sites in the structure's order. The gradients are calculated with harder PAW data than usual, which can change the gradients at elements other than Bi by about a tenth.", "Spin–orbit coupling is left out, which can move the gradients at and beside Bi and Sn. In our tests it moved some heavy elements' by next to nothing, and Bi's in Bi₂Se₃ by over half."], "caution": "Some of these results are doubtful; see the notes after them.", "structure": {"cell": {"a": 13.202, "b": 4.03, "c": 12.787, "beta": 104.25}, "sites": [["Bi", "2a", 0, 0, 0], ["Sn", "2a", 0.1423, 0, 0.4299], ["Sn", "2a", 0.2505, 0, 0.8606], ["Sn", "2a", 0.4876, 0, 0.6267], ["Sn", "2a", 0.8162, 0, 0.2676], ["Se", "2a", 0.1368, 0, 0.6418], ["Se", "2a", 0.1619, 0, 0.2269], ["Se", "2a", 0.3752, 0, 0.067], ["Se", "2a", 0.4942, 0, 0.4009], ["Se", "2a", 0.6131, 0, 0.8935], ["Se", "2a", 0.7896, 0, 0.4763], ["Se", "2a", 0.8663, 0, 0.7961]], "relaxed_in": "r²SCAN+rVV10", "starting_structure": "a calculated one from the Alexandria database"}, "values": {"sites": {"Bi": {"Vzz_1e21_V_per_m2": -8.37, "asymmetry": 0.08, "Vzz_axis": "at 41° to its shortest bond (to Se)", "isotope": "209Bi", "quadrupole_coupling_size_MHz": 85.4, "highest_NQR_line_MHz": 14.2}, "Sn1": {"Vzz_1e21_V_per_m2": -2.7, "asymmetry": 0.92}, "Sn2": {"Vzz_1e21_V_per_m2": 2.07, "asymmetry": 0.09}, "Sn3": {"Vzz_1e21_V_per_m2": -11.1, "asymmetry": 0.76}, "Sn4": {"Vzz_1e21_V_per_m2": -11.3, "asymmetry": 0.04}, "Se1": {"Vzz_1e21_V_per_m2": 13.2, "asymmetry": 0.03}, "Se2": {"Vzz_1e21_V_per_m2": 11.8, "asymmetry": 0.36}, "Se3": {"Vzz_1e21_V_per_m2": 2.13, "asymmetry": 0.63}, "Se4": {"Vzz_1e21_V_per_m2": -10.7, "asymmetry": 0.94}, "Se5": {"Vzz_1e21_V_per_m2": -22.7, "asymmetry": 0.17}, "Se6": {"Vzz_1e21_V_per_m2": -9.16, "asymmetry": 0.86}, "Se7": {"Vzz_1e21_V_per_m2": -3.93, "asymmetry": 0.05}}}, "ground_state": {"method": "r²SCAN+rVV10", "program": "dft", "energy_above_hull_meV_per_atom": 44, "magnetic_order": "none"}, "notes_on_the_results": {"notes": ["By Löwdin's projections, Bi's p orbital along the axis of Vzz holds 0.80 electrons, and the two across it 0.77 each on average. These counts move charge from anions to cations, so they compare only between sites with like neighbours, and to about 0.03 electron. In our tests an imbalance of under 0.2 electron followed the gradient poorly.", "At Sn1, Sn2, Sn3, Sn4, Se1, Se2, Se3, Se4, Se5, Se6 and Se7, a coarser mesh of k-points may change the gradient by up to a quarter, or by 0.04 × 10²¹ V/m² where it is small.", "Where the asymmetry is near 1, Vzz's sign and axis say little."]}, "run_times": {"this_property": ["r²SCAN+rVV10 single point with electric field gradients, 2 runs (12 atoms, 800 eV cutoff): 82 s (288 k-points) and 2.7 min (576 k-points) on 16 vCPUs (AMD EPYC).", "r²SCAN+rVV10 single point (12 atoms, 288 k-points): 70 s on 16 vCPUs (Intel Xeon).", "Together these used 84 vCPU-minutes."]}}